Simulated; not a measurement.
{"formula": "ZrTi2Se6", "space_group": "C2/m", "property": "band gap", "method": {"name": "HSE06, without phonons or spin–orbit coupling, but for the values that name the coupling", "program": "dft", "known_error": "In our tests on 27 semiconductors to which it gave under 1 eV, HSE06 missed the measured gap by 0.2 eV on average."}, "notes": ["HSE06's band edges were sought on its k-mesh, at points where the ground state's bands lie at or near their edges, and where its own levels pointed to a narrower gap. So a place that symmetry doesn't fix is usually taken from those bands, and is only rough.", "The change that spin–orbit coupling makes to the gap is from HSE06 made self-consistent with it.", "The gap with the coupling is the one to compare with measurement.", "In our tests on 16 gaps under 4 eV, HSE06 with the coupling was 0.2 eV narrower than measured on average, and it can be 1 eV narrower in an ionic crystal.", "Coordinates of k are in the reciprocal axes of the conventional cell."], "caution": "The crystal's structure or ground state is in some doubt; see the notes after the results.", "values": {"band_gap_eV": 0.24, "gap_type": "indirect", "valence_top_at": "Γ", "conduction_bottom_at": "zone-boundary point k = (1, 0, 0)", "least_direct_gap_eV": 0.44, "least_direct_gap_at": "near k = (0.1, 0, −0.02)", "band_gap_with_spin_orbit_eV": 0.06, "least_direct_gap_with_spin_orbit_eV": 0.26}, "structure": {"cell": {"a": 16.308, "b": 3.635, "c": 7.598, "beta": 106.52}, "sites": [["Zr", "2a", 0, 0, 0], ["Ti", "4i", 0.3304, 0, 0.6641], ["Se", "4i", 0.1712, 0, 0.0975], ["Se", "4i", 0.1686, 0, 0.5739], ["Se", "4i", 0.4953, 0, 0.7409]], "relaxed_in": "r²SCAN+rVV10", "starting_structure": "a calculated one from the Alexandria database"}, "ground_state": {"method": "r²SCAN+rVV10", "program": "dft", "energy_above_hull_meV_per_atom": 26, "band_gap_eV": 0.0, "magnetic_order": "none"}, "notes_on_the_results": {"notes": ["The remaining notes are on the crystal's structure and ground state.", "The ground state's bands, in r²SCAN+rVV10, touch or overlap only slightly, and that functional can close a real gap."]}, "run_times": {"this_property": ["HSE06 single point with band energies, 12 runs (9 atoms): from 15 s (36 k-points, bands at 5 k-points) to 34 s (60 k-points, bands at 6 k-points) on 16 vCPUs (AMD EPYC), summing to 5.4 min.", "HSE06 single point, 3 runs (9 atoms): from 17 s (36 k-points) to 23 s (80 k-points) on 16 vCPUs (AMD EPYC), summing to 57 s.", "r²SCAN+SOC single point with band energies (9 atoms, 135 k-points, with a search for the band edges over many further k-points): 28 s on 16 vCPUs (AMD EPYC).", "HSE06+SOC single point with band energies, 3 runs (9 atoms, 60 k-points): from 2.3 min (bands at 2 k-points) to 2.4 min (bands at 9 k-points) on 32 vCPUs (AMD EPYC), summing to 7.1 min.", "r²SCAN single point (9 atoms, 60 k-points): 11 s on 4 vCPUs (AMD EPYC).", "r²SCAN single point (9 atoms, 450 k-points): 14 s on 16 vCPUs (AMD EPYC).", "r²SCAN single point with band energies (9 atoms, 240 k-points, bands at 282 k-points): 16 s on 16 vCPUs (AMD EPYC).", "r²SCAN single point with band energies (9 atoms, 240 k-points, bands at 17 k-points): 20 s on 4 vCPUs (AMD EPYC).", "Together these used 5.8 vCPU-hours."]}}